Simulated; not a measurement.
{"material": "amorphous Ta₀.₈Nb₀.₂O₁.₅₂N₀.₆₅ on monolayer MoS₂", "family": "amorphous insulators on monolayer channels", "design": {"channel": "MoS2", "host": "Ta", "guest": "Nb", "share": 0.2, "nitrogen": 0.3}, "what": "one cell of amorphous Ta₀.₈Nb₀.₂O₁.₅₂N₀.₆₅", "formula": "Nb6Ta24N20O45", "method": "Quenched from the melt with the learned potential PET-MAD, which also gave the vibrations, and relaxed with its cell in r²SCAN (our DFT code). The gap with vibrations is from one snapshot, so its difference from the gap at rest is noisy. A gap is at Γ. It passes over one filled level for every 20 anions, and up to as many empty ones that are spread over fewer than ten atoms. The optical permittivity is from r²SCAN in VASP.", "check_against_measurements": {"summary": "This method failed its check, against 20 barriers for holes by photoemission on MoS₂ and WS₂ of one or more layers. A change of insulator was 1.31 eV off (root mean square), where 0.5 was allowed and predicting no change gives 1.28. The values were 1.0 eV off, and the worst, one each of TiO₂ and ZnO, 2.5 eV. Three changes of channel on silica were 0.95 eV off, against 0.57. Six conduction edges by internal photoemission were from 0.4 eV too low to 1.4 eV too high. These figures are from before hydrogen was tethered to the anions in the melt. The channel's gap, which the barrier for electrons subtracts, is unchecked, as are the density, the permittivity and the bonds.", "properties": {}}, "caveats": ["By our own rule, a cell is partly crystallised if its cations' strongest Bragg peak is over half a perfect crystal's. Glassy ones have 0.15 to 0.4 of it, and some lie between.", "The hybrid's gaps of these glasses can miss those of real films by about 2 eV either way. Silica's is 9.9 eV against a measured 8.9 (Afanas'ev and Stesmans, 2000)."], "quench_ps": 13.8, "partly_crystallised": false, "density_g_cm3": 6.788, "optical_permittivity_zz": 5.175, "gap_ev": {"r2scan": 2.747, "hse06": 3.559, "dielectric_dependent_pbe0": 3.868, "dielectric_dependent_pbe0_with_vibrations": 3.658}, "cations": {"Nb": {"anions_around": 5.5, "median_bond_angstrom": 2.004}, "Ta": {"anions_around": 5.125, "median_bond_angstrom": 1.957}}, "largest_force_left_ev_angstrom": 0.039, "structure_from_learned_potential": {"lattice_angstrom": [[11.292, 0.0, 0.0], [0.0, 11.292, 0.0], [0.0, 0.0, 11.292]], "sites_fractional": [["O", 0.3368, 0.0873, 0.5293], ["Ta", 0.3831, 0.0944, 0.1725], ["O", 0.767, 0.7596, 0.4352], ["N", 0.9272, 0.2255, 0.6139], ["Ta", 0.9929, 0.5451, 0.7241], ["O", 0.2151, 0.8526, 0.4978], ["N", 0.4193, 0.8825, 0.671], ["O", 0.2898, 0.0777, 0.7642], ["O", 0.5944, 0.8497, 0.3039], ["O", 0.101, 0.3001, 0.0994], ["O", 0.9802, 0.7014, 0.1269], ["N", 0.6222, 0.7723, 0.716], ["O", 0.7438, 0.5875, 0.115], ["Ta", 0.6144, 0.6314, 0.0174], ["Ta", 0.3036, 0.1842, 0.8832], ["Ta", 0.7544, 0.2265, 0.2665], ["O", 0.0181, 0.698, 0.4256], ["Ta", 0.0192, 0.3324, 0.4957], ["O", 0.446, 0.2753, 0.8949], ["N", 0.8748, 0.6737, 0.6529], ["Ta", 0.4686, 0.7761, 0.2255], ["Ta", 0.0768, 0.1952, 0.2413], ["Ta", 0.8863, 0.623, 0.0158], ["O", 0.9556, 0.4852, 0.5434], ["O", 0.1387, 0.816, 0.2372], ["O", 0.1732, 0.5408, 0.0025], ["O", 0.8999, 0.2352, 0.1995], ["N", 0.1005, 0.3593, 0.3393], ["N", 0.1362, 0.3421, 0.6164], ["O", 0.1417, 0.7928, 0.9863], ["Ta", 0.0428, 0.2569, 0.7492], ["Nb", 0.2645, 0.9522, 0.6236], ["O", 0.2396, 0.1536, 0.2522], ["Ta", 0.6501, 0.3968, 0.4979], ["O", 0.5301, 0.6095, 0.2145], ["O", 0.7478, 0.527, 0.4686], ["Ta", 0.9711, 0.0778, 0.5377], ["O", 0.7153, 0.0719, 0.2985], ["O", 0.641, 0.3148, 0.1847], ["O", 0.3935, 0.9362, 0.1954], ["O", 0.3976, 0.6044, 0.6168], ["N", 0.1557, 0.578, 0.7087], ["Ta", 0.9808, 0.8849, 0.1583], ["O", 0.7703, 0.2998, 0.416], ["N", 0.1805, 0.5913, 0.2568], ["N", 0.791, 0.9356, 0.7687], ["Ta", 0.0813, 0.4039, 0.9759], ["Ta", 0.8703, 0.6458, 0.4882], ["Ta", 0.7808, 0.7642, 0.7702], ["O", 0.3777, 0.405, 0.7301], ["O", 0.8674, 0.9613, 0.4862], ["O", 0.0433, 0.0411, 0.1794], ["O", 0.5137, 0.1273, 0.071], ["Nb", 0.4461, 0.7139, 0.7286], ["Ta", 0.277, 0.4719, 0.612], ["N", 0.748, 0.6826, 0.9168], ["Ta", 0.5165, 0.4416, 0.1978], ["O", 0.108, 0.0446, 0.6205], ["Ta", 0.1645, 0.7245, 0.8323], ["Nb", 0.5922, 0.9454, 0.6823], ["O", 0.6561, 0.3245, 0.862], ["N", 0.3597, 0.3999, 0.2148], ["Ta", 0.1847, 0.7234, 0.3795], ["O", 0.5502, 0.4266, 0.3753], ["Nb", 0.6016, 0.1708, 0.9275], ["O", 0.4617, 0.167, 0.3092], ["Nb", 0.1887, 0.6791, 0.1113], ["Ta", 0.4156, 0.2148, 0.462], ["Ta", 0.8649, 0.0197, 0.8982], ["N", 0.175, 0.2901, 0.8695], ["N", 0.9739, 0.3945, 0.8161], ["N", 0.3316, 0.706, 0.8436], ["O", 0.2863, 0.1084, 0.0279], ["Ta", 0.7236, 0.9221, 0.393], ["O", 0.3425, 0.7136, 0.1099], ["N", 0.6324, 0.9757, 0.528], ["Ta", 0.2438, 0.4468, 0.3331], ["N", 0.5718, 0.0725, 0.8059], ["N", 0.9836, 0.6457, 0.8639], ["O", 0.9869, 0.1206, 0.8417], ["O", 0.3578, 0.7426, 0.3453], ["Nb", 0.5312, 0.4213, 0.8101], ["O", 0.5423, 0.5858, 0.8447], ["N", 0.0183, 0.1622, 0.4047], ["O", 0.2259, 0.5689, 0.471], ["O", 0.5556, 0.7761, 0.0631], ["O", 0.7566, 0.1181, 0.9803], ["O", 0.5589, 0.2436, 0.535], ["O", 0.5359, 0.4709, 0.0274], ["O", 0.932, 0.464, 0.0352], ["O", 0.6059, 0.4384, 0.6581], ["O", 0.1653, 0.8541, 0.7344], ["N", 0.3306, 0.3635, 0.4767], ["N", 0.9152, 0.906, 0.0034], ["O", 0.8564, 0.888, 0.2568]]}, "structure_after_r2scan": {"lattice_angstrom": [[11.467, 0.004, 0.228], [0.004, 11.13, -0.2], [0.228, -0.2, 11.317]], "sites_fractional": [["O", 0.3361, 0.083, 0.5328], ["Ta", 0.3851, 0.1043, 0.172], ["O", 0.7753, 0.7568, 0.4383], ["N", 0.9329, 0.2251, 0.6131], ["Ta", 0.9936, 0.5443, 0.7265], ["O", 0.2126, 0.8497, 0.5031], ["N", 0.4172, 0.8808, 0.6709], ["O", 0.2918, 0.074, 0.7668], ["O", 0.5981, 0.8416, 0.3092], ["O", 0.1003, 0.3034, 0.1016], ["O", 0.9755, 0.6979, 0.1291], ["N", 0.6138, 0.7656, 0.7166], ["O", 0.741, 0.5967, 0.1164], ["Ta", 0.6127, 0.629, 0.019], ["Ta", 0.3058, 0.1845, 0.8859], ["Ta", 0.7545, 0.2173, 0.2654], ["O", 0.0227, 0.6947, 0.4294], ["Ta", 0.0278, 0.3292, 0.4975], ["O", 0.4405, 0.2865, 0.8909], ["N", 0.8752, 0.6736, 0.6575], ["Ta", 0.4716, 0.7838, 0.2242], ["Ta", 0.0794, 0.1919, 0.238], ["Ta", 0.883, 0.6218, 0.0176], ["O", 0.9598, 0.4843, 0.5477], ["O", 0.1391, 0.8115, 0.2397], ["O", 0.173, 0.5394, 0.9976], ["O", 0.9047, 0.2254, 0.2079], ["N", 0.1065, 0.3579, 0.3392], ["N", 0.1397, 0.3397, 0.6148], ["O", 0.1338, 0.797, 0.998], ["Ta", 0.047, 0.2505, 0.7487], ["Nb", 0.2648, 0.9523, 0.6281], ["O", 0.2416, 0.1562, 0.2533], ["Ta", 0.6455, 0.4012, 0.4938], ["O", 0.526, 0.6111, 0.2076], ["O", 0.7566, 0.5212, 0.4674], ["Ta", 0.9781, 0.0747, 0.536], ["O", 0.7105, 0.0622, 0.2962], ["O", 0.6497, 0.3127, 0.1877], ["O", 0.4055, 0.944, 0.1912], ["O", 0.3962, 0.6078, 0.6131], ["N", 0.1532, 0.5812, 0.7064], ["Ta", 0.9852, 0.8817, 0.1483], ["O", 0.7588, 0.2882, 0.4175], ["N", 0.191, 0.5874, 0.2515], ["N", 0.7796, 0.9315, 0.7751], ["Ta", 0.0803, 0.402, 0.9774], ["Ta", 0.8751, 0.642, 0.4919], ["Ta", 0.7674, 0.7588, 0.7711], ["O", 0.3748, 0.4063, 0.7211], ["O", 0.8607, 0.9713, 0.4896], ["O", 0.0581, 0.0366, 0.1667], ["O", 0.5099, 0.1498, 0.0676], ["Nb", 0.4393, 0.715, 0.7315], ["Ta", 0.2779, 0.4758, 0.6087], ["N", 0.7461, 0.6685, 0.9124], ["Ta", 0.5239, 0.438, 0.1985], ["O", 0.1094, 0.0495, 0.6259], ["Ta", 0.1598, 0.7281, 0.8367], ["Nb", 0.5876, 0.9423, 0.6854], ["O", 0.6507, 0.3275, 0.84], ["N", 0.3707, 0.3873, 0.2129], ["Ta", 0.185, 0.7237, 0.379], ["O", 0.5508, 0.4418, 0.3765], ["Nb", 0.5987, 0.183, 0.923], ["O", 0.4646, 0.1646, 0.3126], ["Nb", 0.1965, 0.6805, 0.1103], ["Ta", 0.4136, 0.2129, 0.4653], ["Ta", 0.8559, 0.0201, 0.9], ["N", 0.1726, 0.2833, 0.8689], ["N", 0.9803, 0.3927, 0.8182], ["N", 0.3222, 0.7062, 0.8487], ["O", 0.2894, 0.1099, 0.0283], ["Ta", 0.7275, 0.9171, 0.3934], ["O", 0.3466, 0.7164, 0.106], ["N", 0.6327, 0.9705, 0.532], ["Ta", 0.2486, 0.4444, 0.3283], ["N", 0.5618, 0.0755, 0.8084], ["N", 0.9845, 0.6483, 0.8672], ["O", 0.9765, 0.1183, 0.8381], ["O", 0.3556, 0.7518, 0.3399], ["Nb", 0.5242, 0.4246, 0.8023], ["O", 0.5268, 0.5877, 0.854], ["N", 0.0318, 0.1547, 0.4028], ["O", 0.2317, 0.5707, 0.4657], ["O", 0.5576, 0.7809, 0.0621], ["O", 0.7475, 0.1274, 0.9776], ["O", 0.5507, 0.2511, 0.5367], ["O", 0.5498, 0.4619, 0.0291], ["O", 0.9289, 0.4625, 0.0349], ["O", 0.6003, 0.4544, 0.6528], ["O", 0.1625, 0.8585, 0.7428], ["N", 0.3289, 0.3636, 0.4721], ["N", 0.9047, 0.9084, 0.0061], ["O", 0.8693, 0.8914, 0.2608]]}, "run_times": ["r²SCAN and HSE06 on the channel in our DFT code, 2 runs (3 to 12 atoms): 8 to 30 s each on 16 vCPUs (AMD EPYC, Intel Xeon).", "melt, quench and vibrations of the glass with PET-MAD, 6 runs (95 atoms): 1,629 to 1,989 s each on 4 vCPUs (AMD EPYC).", "r²SCAN relaxation of the glass in our DFT code, 6 runs (95 atoms): 158 to 408 s each on 16 vCPUs (AMD EPYC, Intel Xeon).", "levels of the glass in our DFT code, once with HSE06 and twice with dielectric-dependent PBE0, 6 runs (95 atoms): 181 to 330 s each on 16 vCPUs (AMD EPYC, Intel Xeon).", "melt and quench of the film with PET-MAD, 16 runs (123 atoms): 749 to 2,502 s each on 4 vCPUs (AMD EPYC, Intel Xeon).", "relaxation of the sheet on the film with PET-MAD and D3, 16 runs (159 atoms): 162 to 1,075 s each on 4 vCPUs (AMD EPYC, Intel Xeon).", "r²SCAN+rVV10 relaxation of the stack in our DFT code, 16 runs (159 atoms): 79 to 148 s each on 16 vCPUs (AMD EPYC, Intel Xeon)."]}